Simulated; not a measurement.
{"formula": "Ag3(NO3)2(SCN)", "space_group": "P-1", "property": "refractive index and optical absorption", "method": {"name": "r²SCAN by independent particles, moved to HSE06's gap, without excitons, local fields, phonons or spin–orbit coupling", "program": "dft", "known_error": "In our tests on 54 crystals with direct gaps over 1.2 eV, it missed the refractive index measured below the gap by 3% on average, while Abbe numbers were about a quarter too high, and absorption near the edge was often only half the measured."}, "notes": ["Local fields, which are strong in a molecule or a molecular ion, would lower the index most along its bonds, and can halve the birefringence, though they hardly changed a carbonate's.", "The onsets share the error of HSE06's gap. In our tests on 80 compounds of Cu or Ag, HSE06 missed the measured gap by 0.35 eV on average, and was usually too narrow.", "Coordinates of k are in the reciprocal axes of the conventional cell.", "The remaining notes are on the crystal's structure and ground state.", "r²SCAN puts Cu's and Ag's filled d levels too high, so such a compound's gap is typically 0.8 to 1.5 eV too narrow, and can close."], "structure": {"cell": {"a": 6.287, "b": 7.959, "c": 8.075, "alpha": 105.9, "beta": 93.64, "gamma": 91.57}, "sites": [["Ag", "1a", 0, 0, 0], ["Ag", "1d", 0.5, 0, 0], ["Ag", "2i", 0.0471, 0.648, 0.3143], ["Ag", "2i", 0.4502, 0.2728, 0.6342], ["C", "2i", 0.2748, 0.6073, 0.9388], ["N", "2i", 0.1711, 0.942, 0.6335], ["N", "2i", 0.265, 0.4851, 0.8179], ["N", "2i", 0.316, 0.3178, 0.2837], ["S", "2i", 0.2808, 0.7786, 0.1089], ["O", "2i", 0.0731, 0.8006, 0.6202], ["O", "2i", 0.1924, 0.0582, 0.7772], ["O", "2i", 0.2502, 0.9736, 0.5062], ["O", "2i", 0.2423, 0.3009, 0.1332], ["O", "2i", 0.2793, 0.4499, 0.4044], ["O", "2i", 0.4299, 0.2026, 0.3189]], "relaxed_in": "r²SCAN", "starting_structure": "a measured one from the Crystallography Open Database"}, "values": {"refractive_index_at_long_wavelengths": 1.95, "electronic_permittivity": 3.79, "refractive_index_at_589_nm": 2.01, "refractive_index_at_589_nm_by_polarisation": {"at 4° from a": 1.84, "at 34° from b": 1.94, "at 49° from c": 2.22}, "birefringence_at_long_wavelengths": 0.341, "birefringence_at_589_nm": 0.382, "abbe_number": 22, "onset_of_direct_absorption_at_1_per_μm_eV": 3.78, "onset_above_band_gap_eV": 0.38, "onset_of_direct_absorption_at_10_per_μm_eV": 4.62, "direct_absorption_at_589_nm_per_μm": 0, "efficiency_of_an_ideal_solar_cell_0.5_μm_thick_by_direct_absorption_percent": 0.5}, "ground_state": {"method": "r²SCAN", "program": "dft", "energy_above_hull_meV_per_atom": 654, "magnetic_order": "none"}, "notes_on_the_results": {"notes": ["Every transition is moved up by 1.08 eV, which makes the least direct gap 3.55 eV, as in HSE06. The band gap in HSE06 is 3.40 eV, and without phonons nothing is absorbed between the two.", "The transition across r²SCAN's least direct gap, at a point near k = (0.17, 0.07, −0.01), is weak: its Kane energy 2|p|²/m is 0.02 eV, as a mean over polarisations. The first transition at that point whose mean Kane energy is 1 eV or more lies 2.23 eV higher.", "Some polarisation reaches 1 per μm at 3.65 eV, and at 3.87 eV all of them do, a spread of 0.22 eV. The first polarisation lies at 11° from c and the last at 18° from a, 81° apart.", "Up to 11 eV, the mean ε₂, smoothed by 0.1 eV, has a peak of 5.4 at 5.9 eV."]}, "run_times": {"this_property": ["HSE06 single point with band energies (28 atoms, 24 k-points, bands at 5 k-points): 38 s on 16 vCPUs (AMD EPYC).", "r²SCAN single point with independent-particle optics (28 atoms, 48 k-points, 202 bands, k·p interpolation between the k-points): 47 s on 16 vCPUs (AMD EPYC).", "r²SCAN single point with independent-particle optics (28 atoms, 48 k-points, 1 k-point for the optics, 40 empty bands): 22 s on 16 vCPUs (AMD EPYC).", "Together these used 29 vCPU-minutes."]}}